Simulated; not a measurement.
{"formula": "AgAsSe2", "space_group": "R-3m", "property": "electric field gradients and quadrupole couplings", "method": {"name": "r²SCAN", "program": "dft", "known_error": "In our tests on 74 crystals, 83 quadrupole couplings of various elements lay typically 10% from the measured ones, and within 25% four times in five, though small ones can be far off."}, "notes": ["The gradients are for atoms at rest. Vzz is the tensor's principal value of largest size. A coupling is the size of eQVzz/h, for the isotope's tabulated quadrupole moment Q (Stone, IAEA, INDC(NDS)-0833, 2021).", "The remaining notes are on the crystal's structure and ground state.", "A real form can lie above another if it is made at high pressure or temperature. DFT can also misrank two forms, as r²SCAN puts rutile above anatase, and hcp Co above bcc.", "r²SCAN puts Cu's and Ag's filled d levels too high, so such a compound's gap is typically 0.6 to 1.1 eV too narrow, and can close."], "caution": "The crystal's structure or ground state is in some doubt; see the notes after the results.", "values": {"sites": {"Ag": {"Vzz_1e21_V_per_m2": -1.01, "asymmetry": 0.0}, "As": {"Vzz_1e21_V_per_m2": -0.158, "asymmetry": 0.0, "Vzz_axis": "along c", "isotope": "75As", "quadrupole_coupling_size_MHz": 1.19, "highest_NQR_line_MHz": 0.595}, "Se": {"Vzz_1e21_V_per_m2": -0.28, "asymmetry": 0.0}}}, "structure": {"cell": {"a": 3.893, "c": 19.609}, "sites": [["Ag", "3a", 0, 0, 0], ["As", "3b", 0, 0, 0.5], ["Se", "6c", 0, 0, 0.2455]], "relaxed_in": "r²SCAN", "starting_structure": "a measured one from the Crystallography Open Database"}, "ground_state": {"method": "r²SCAN", "program": "dft", "energy_above_hull_meV_per_atom": 69, "magnetic_order": "none"}, "notes_on_the_results": {"notes": ["By Löwdin's projections, As's p orbital along the axis of Vzz holds 0.90 electrons, and the two across it 0.90 each on average. These counts move charge from anions to cations, so they compare only between sites with like neighbours, and to about 0.03 electron. In our tests an imbalance of under 0.2 electron followed the gradient poorly.", "The remaining notes are on the crystal's structure and ground state.", "The crystal lies 69 meV per atom above another structure of this formula, one built by analogy with a form of AgAsS₂, in space group R-3."]}, "run_times": {"this_property": ["r²SCAN single point with electric field gradients (4 atoms, 500 k-points): 5 s on 4 vCPUs (AMD EPYC).", "r²SCAN single point (4 atoms, 500 k-points): 4 s on 4 vCPUs (AMD EPYC).", "Together these used 36 vCPU-seconds."]}}